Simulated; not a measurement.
{"formula": "Ca2FeRhSn4", "space_group": "Amm2", "property": "magnetic ground state among collinear orders", "method": {"name": "r²SCAN", "program": "dft", "known_error": "On metals of V to Ni other than oxides and halides in our tests, it told rightly whether a magnet has a net moment or is an antiferromagnet in 82 of 96, made strong magnets' net moments 14% too large on average, and gave moments to 13 of 22 that have no magnetic order. Its competing phases and elements may have used any of our builds. Put on one zero, their energies agreed within 0.13 meV per atom in nine of ten, but about one magnetic run in fifty ended in another state."}, "notes": ["The moments are spins alone, and a site's is that within a sphere whose radius is about 0.4 of its atom's shortest bond.", "A label such as Sn1 counts that element's sites, in the structure's order.", "The values with spin–orbit coupling rest on a further run, with no atom moved and the spins started along c. All the others leave it out.", "The polarisation is averaged over about 0.1 eV.", "Moments that are too large can reverse the polarisation's sign, as they do in iron.", "r²SCAN puts the magnetic metals Cr, Fe and Co too low in energy beside many of their compounds, so one that has been made can seem unstable, most of all where that element is among its competing phases.", "In our tests r²SCAN made most magnetic metals' net moments too large, a few by over half. A weak moment can be several times too large, and even a large one may not be real."], "caution": "Some of these results are doubtful; see the notes after them.", "values": {"magnetic_order": "ferromagnetic", "kind_of_order_is_decided_in_this_method": true, "net_moment_μB_per_formula_unit": 2.28, "magnetisation_T": 0.15, "site_moments_μB": {"Fe": 2.63, "Sn1": -0.03}, "spin_polarisation_at_fermi_level_percent": 2, "with_spin_orbit": {"sizes_of_spin_moments_μB": {"Fe": 2.63}, "net_spin_moment_μB_per_formula_unit": 2.25}, "without_it_on_the_same_k_points": {"sizes_of_spin_moments_μB": {"Fe": 2.64}, "net_spin_moment_μB_per_formula_unit": 2.25}, "list_of_orders": [{"order": "parallel spins", "energy_meV_per_magnetic_atom": 0}, {"order": "spins opposed in half of the Fe–Fe pairs at 4.29 Å, 1/4 at 5.98 Å and none at 7.51 Å", "energy_meV_per_magnetic_atom": 6.4}, {"order": "spins opposed in none of the Fe–Fe pairs at 4.29 Å, none at 5.98 Å and all at 7.51 Å", "energy_meV_per_magnetic_atom": 8.9}, {"order": "spins opposed in all of the Fe–Fe pairs at 4.29 Å, half at 5.98 Å and all at 7.51 Å", "energy_meV_per_magnetic_atom": 25}]}, "structure": {"cell": {"a": 7.537, "b": 4.279, "c": 11.153}, "sites": [["Ca", "2a", 0, 0, 0], ["Ca", "2b", 0.5, 0, 0.1329], ["Fe", "2a", 0, 0, 0.2778], ["Rh", "2b", 0.5, 0, 0.8571], ["Sn", "4c", 0.205, 0, 0.7136], ["Sn", "4c", 0.2975, 0, 0.4244]], "relaxed_in": "r²SCAN", "starting_structure": "a calculated one from the Open Quantum Materials Database"}, "ground_state": {"method": "r²SCAN", "program": "dft", "energy_above_hull_meV_per_atom": 101}, "notes_on_the_results": {"notes": ["By their coarse meshes of k-points, the list's energies can be several meV off.", "This is the lowest state found from eight collinear starts. The list's distances and energies, per Fe, are from rougher runs with fewer k-points, on the structure relaxed from parallel spins. With the full k-points, and relaxed only where that promised a gain, the best other state (spins opposed in none of the pairs at 4.29 Å, none at 5.98 Å and all at 7.51 Å) lies 6.6 meV per Fe higher. The list leaves out further states, from +33 up.", "By our own fit to the orders' energies, the couplings compete. So a non-collinear order, which this search leaves out, may be lower."]}}